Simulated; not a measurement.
{"material": "amorphous Sr₀.₈Nb₀.₂O₁.₃ on GaN", "family": "amorphous insulators on GaN and silicon carbide", "design": {"channel": "GaN", "host": "Sr", "guest": "Nb", "share": 0.2, "nitrogen": 0}, "what": "one periodic stack of amorphous Sr₀.₈Nb₀.₂O₁.₃ and GaN(0001), with two interfaces", "formula": "Ga120Nb10Sr40H18N120O74", "method": "Quenched from the melt with the learned potential PET-MAD, and partly relaxed in r²SCAN with the channel's inner planes held. The barriers use this stack's line-up, HSE06 edges for the channel, and dielectric-dependent PBE0 edges for the vibrating glass. The channel is two mirrored halves, whose backs are capped with hydrogen and face each other across a gap.", "check_against_measurements": {"summary": "Barriers for holes were compared with 18 photoemission values from three groups, mostly of simple oxides on GaN. A change of insulator within one group's values was 0.63 eV off, against 1.03 eV for predicting no change, but among the metal oxides alone it was hardly better than predicting no change. Barriers for electrons failed the same check (1.6 eV off, no better than no change), and oxynitrides, the interface's own dipole and the other properties are unchecked.", "properties": {"barrier for holes": {"bar": "missed, with an error in a change of 0.63 eV, where 0.5 was allowed and predicting no change gives 1.03", "least_change_taken_as_resolved": "0.65 eV"}}, "failed": {"barrier for electrons": "an error in a change of 1.63 eV, against a bar of 0.50 and 1.60 for predicting no change"}}, "known_limit": "Against 12 measured cases on GaN and SiC, ten of this method's conduction edges were within about 0.8 eV, as often high as low. MgO's was about 3 eV too low, and that of an oxide of Al and Ti 1.5 eV too high. So a change in the barrier for electrons between insulators was no better than predicting none.", "caveats": ["By our own rule, a cell is partly crystallised if its cations' strongest Bragg peak is over half a perfect crystal's. Glassy ones have 0.15 to 0.4 of it, and some lie between.", "The hybrid's gaps of these glasses can miss those of real films by about 2 eV either way. Silica's is 9.9 eV against a measured 8.9 (Afanas'ev and Stesmans, 2000), and MgO's barriers on GaN are 2.3 eV for holes and 0.1 for electrons, against a measured 1.2 and 2.8 (Supardan and colleagues, 2019)."], "quench_ps": 13.8, "partly_crystallised": false, "strongest_bragg_peak_of_the_cations": 0.326, "barriers_ev": {"electrons": 1.113, "holes": 0.764}, "r2scan_gap_at_one_k_point_ev": 2.049, "largest_force_left_ev_angstrom": 0.205, "structure_from_learned_potential": {"lattice_angstrom": [[9.567, 5.524, 0.0], [-9.567, 5.524, 0.0], [0.0, 0.0, 53.212]], "sites_fractional": [["Ga", 0.9828, 0.4889, 0.5258], ["Ga", 0.17, 0.8308, 0.5288], ["Ga", 0.0059, 0.0042, 0.5177], ["Ga", 0.151, 0.319, 0.5257], ["Ga", 0.3283, 0.6471, 0.5312], ["Ga", 0.3265, 0.1567, 0.5269], ["Ga", 0.509, 0.4913, 0.5298], ["Ga", 0.6672, 0.8377, 0.5306], ["Ga", 0.495, 0.0063, 0.5287], ["Ga", 0.6833, 0.3341, 0.5248], ["Ga", 0.8353, 0.6786, 0.5299], ["Ga", 0.8455, 0.1838, 0.5279], ["N", 0.1617, 0.6562, 0.5178], ["N", 0.3294, 0.9944, 0.5142], ["N", 0.1712, 0.1692, 0.5119], ["N", 0.333, 0.4845, 0.5169], ["N", 0.4942, 0.831, 0.5186], ["N", 0.504, 0.3226, 0.5161], ["N", 0.6648, 0.6696, 0.5169], ["N", 0.8353, 0.0056, 0.5163], ["N", 0.6683, 0.1597, 0.5148], ["N", 0.8319, 0.5134, 0.5144], ["N", 0.0045, 0.8344, 0.515], ["N", 0.001, 0.3389, 0.5123], ["Ga", 0.1671, 0.6652, 0.4797], ["Ga", 0.333, 0.9992, 0.4783], ["Ga", 0.1699, 0.1696, 0.4762], ["Ga", 0.3342, 0.4986, 0.4796], ["Ga", 0.4985, 0.8327, 0.4804], ["Ga", 0.5, 0.3323, 0.479], ["Ga", 0.6662, 0.6669, 0.4798], ["Ga", 0.8298, 0.0003, 0.4782], ["Ga", 0.6659, 0.1646, 0.4782], ["Ga", 0.8333, 0.5025, 0.4779], ["Ga", 0.0007, 0.8299, 0.4779], ["Ga", 0.0001, 0.3338, 0.4769], ["N", 0.0, 0.5, 0.4664], ["N", 0.1667, 0.8333, 0.4664], ["N", 0.0, 0.0, 0.4664], ["N", 0.1667, 0.3333, 0.4664], ["N", 0.3333, 0.6667, 0.4664], ["N", 0.3333, 0.1667, 0.4664], ["N", 0.5, 0.5, 0.4664], ["N", 0.6667, 0.8333, 0.4664], ["N", 0.5, 0.0, 0.4664], ["N", 0.6667, 0.3333, 0.4664], ["N", 0.8333, 0.6667, 0.4664], ["N", 0.8333, 0.1667, 0.4664], ["Ga", 0.0, 0.5, 0.4297], ["Ga", 0.1667, 0.8333, 0.4297], ["Ga", 0.0, 0.0, 0.4297], ["Ga", 0.1667, 0.3333, 0.4297], ["Ga", 0.3333, 0.6667, 0.4297], ["Ga", 0.3333, 0.1667, 0.4297], ["Ga", 0.5, 0.5, 0.4297], ["Ga", 0.6667, 0.8333, 0.4297], ["Ga", 0.5, 0.0, 0.4297], ["Ga", 0.6667, 0.3333, 0.4297], ["Ga", 0.8333, 0.6667, 0.4297], ["Ga", 0.8333, 0.1667, 0.4297], ["N", 0.1667, 0.6667, 0.4176], ["N", 0.3333, 1.0, 0.4176], ["N", 0.1667, 0.1667, 0.4176], ["N", 0.3333, 0.5, 0.4176], ["N", 0.5, 0.8333, 0.4176], ["N", 0.5, 0.3333, 0.4176], ["N", 0.6667, 0.6667, 0.4176], ["N", 0.8333, 1.0, 0.4176], ["N", 0.6667, 0.1667, 0.4176], ["N", 0.8333, 0.5, 0.4176], ["N", 0.0, 0.8333, 0.4176], ["N", 1.0, 0.3333, 0.4176], ["Ga", 0.1667, 0.6667, 0.3809], ["Ga", 0.3333, 1.0, 0.3809], ["Ga", 0.1667, 0.1667, 0.3809], ["Ga", 0.3333, 0.5, 0.3809], ["Ga", 0.5, 0.8333, 0.3809], ["Ga", 0.5, 0.3333, 0.3809], ["Ga", 0.6667, 0.6667, 0.3809], ["Ga", 0.8333, 1.0, 0.3809], ["Ga", 0.6667, 0.1667, 0.3809], ["Ga", 0.8333, 0.5, 0.3809], ["Ga", 0.0, 0.8333, 0.3809], ["Ga", 1.0, 0.3333, 0.3809], ["N", 0.0, 0.5, 0.3688], ["N", 0.1667, 0.8333, 0.3688], ["N", 0.0, 0.0, 0.3688], ["N", 0.1667, 0.3333, 0.3688], ["N", 0.3333, 0.6667, 0.3688], ["N", 0.3333, 0.1667, 0.3688], ["N", 0.5, 0.5, 0.3688], ["N", 0.6667, 0.8333, 0.3688], ["N", 0.5, 0.0, 0.3688], ["N", 0.6667, 0.3333, 0.3688], ["N", 0.8333, 0.6667, 0.3688], ["N", 0.8333, 0.1667, 0.3688], ["Ga", 0.0, 0.5, 0.332], ["Ga", 0.1667, 0.8333, 0.332], ["Ga", 0.0, 0.0, 0.332], ["Ga", 0.1667, 0.3333, 0.332], ["Ga", 0.3333, 0.6667, 0.332], ["Ga", 0.3333, 0.1667, 0.332], ["Ga", 0.5, 0.5, 0.332], ["Ga", 0.6667, 0.8333, 0.332], ["Ga", 0.5, 0.0, 0.332], ["Ga", 0.6667, 0.3333, 0.332], ["Ga", 0.8333, 0.6667, 0.332], ["Ga", 0.8333, 0.1667, 0.332], ["N", 0.1667, 0.6667, 0.32], ["N", 0.3333, 1.0, 0.32], ["N", 0.1667, 0.1667, 0.32], ["N", 0.3333, 0.5, 0.32], ["N", 0.5, 0.8333, 0.32], ["N", 0.5, 0.3333, 0.32], ["N", 0.6667, 0.6667, 0.32], ["N", 0.8333, 1.0, 0.32], ["N", 0.6667, 0.1667, 0.32], ["N", 0.8333, 0.5, 0.32], ["N", 0.0, 0.8333, 0.32], ["N", 1.0, 0.3333, 0.32], ["H", 0.3333, 1.0, 0.3008], ["H", 0.1667, 0.1667, 0.3008], ["H", 0.3333, 0.5, 0.3008], ["H", 0.5, 0.8333, 0.3008], ["H", 0.6667, 0.6667, 0.3008], ["H", 0.6667, 0.1667, 0.3008], ["H", 0.8333, 0.5, 0.3008], ["H", 0.0, 0.8333, 0.3008], ["H", 1.0, 0.3333, 0.3008], ["Ga", 0.007, 0.5256, 0.9977], ["Ga", 0.1671, 0.8509, 0.0013], ["Ga", 0.9941, 0.9855, 0.9967], ["Ga", 0.1697, 0.3415, 0.9975], ["Ga", 0.3439, 0.6727, 0.0001], ["Ga", 0.3137, 0.1496, 0.0013], ["Ga", 0.4934, 0.496, 0.9987], ["Ga", 0.6923, 0.8359, 0.0027], ["Ga", 0.5047, 0.9983, 0.998], ["Ga", 0.6652, 0.3373, 0.999], ["Ga", 0.832, 0.6664, 0.009], ["Ga", 0.8342, 0.1727, 0.9971], ["N", 0.1781, 0.6835, 0.0113], ["N", 0.3422, 0.0018, 0.0129], ["N", 0.1574, 0.1687, 0.0109], ["N", 0.3331, 0.5019, 0.0123], ["N", 0.5164, 0.8369, 0.0112], ["N", 0.4888, 0.3259, 0.0103], ["N", 0.6604, 0.6572, 0.0139], ["N", 0.8444, 0.0141, 0.0125], ["N", 0.6668, 0.1699, 0.0108], ["N", 0.8341, 0.5001, 0.0132], ["N", 0.9973, 0.832, 0.0144], ["N", 0.0024, 0.3475, 0.0087], ["Ga", 0.1682, 0.6684, 0.0483], ["Ga", 0.3358, 0.0006, 0.0493], ["Ga", 0.1646, 0.1676, 0.048], ["Ga", 0.3327, 0.4995, 0.0485], ["Ga", 0.5019, 0.8344, 0.0482], ["Ga", 0.4985, 0.3324, 0.0479], ["Ga", 0.6631, 0.6651, 0.0504], ["Ga", 0.8363, 0.0038, 0.0487], ["Ga", 0.6669, 0.1665, 0.0477], ["Ga", 0.8338, 0.497, 0.0498], ["Ga", 0.002, 0.8361, 0.0506], ["Ga", 0.0004, 0.3349, 0.0469], ["N", 0.0, 0.5, 0.0608], ["N", 0.1667, 0.8333, 0.0608], ["N", 0.0, 0.0, 0.0608], ["N", 0.1667, 0.3333, 0.0608], ["N", 0.3333, 0.6667, 0.0608], ["N", 0.3333, 0.1667, 0.0608], ["N", 0.5, 0.5, 0.0608], ["N", 0.6667, 0.8333, 0.0608], ["N", 0.5, 0.0, 0.0608], ["N", 0.6667, 0.3333, 0.0608], ["N", 0.8333, 0.6667, 0.0608], ["N", 0.8333, 0.1667, 0.0608], ["Ga", 0.0, 0.5, 0.0976], ["Ga", 0.1667, 0.8333, 0.0976], ["Ga", 0.0, 0.0, 0.0976], ["Ga", 0.1667, 0.3333, 0.0976], ["Ga", 0.3333, 0.6667, 0.0976], ["Ga", 0.3333, 0.1667, 0.0976], ["Ga", 0.5, 0.5, 0.0976], ["Ga", 0.6667, 0.8333, 0.0976], ["Ga", 0.5, 0.0, 0.0976], ["Ga", 0.6667, 0.3333, 0.0976], ["Ga", 0.8333, 0.6667, 0.0976], ["Ga", 0.8333, 0.1667, 0.0976], ["N", 0.1667, 0.6667, 0.1096], ["N", 0.3333, 1.0, 0.1096], ["N", 0.1667, 0.1667, 0.1096], ["N", 0.3333, 0.5, 0.1096], ["N", 0.5, 0.8333, 0.1096], ["N", 0.5, 0.3333, 0.1096], ["N", 0.6667, 0.6667, 0.1096], ["N", 0.8333, 1.0, 0.1096], ["N", 0.6667, 0.1667, 0.1096], ["N", 0.8333, 0.5, 0.1096], ["N", 0.0, 0.8333, 0.1096], ["N", 1.0, 0.3333, 0.1096], ["Ga", 0.1667, 0.6667, 0.1464], ["Ga", 0.3333, 1.0, 0.1464], ["Ga", 0.1667, 0.1667, 0.1464], ["Ga", 0.3333, 0.5, 0.1464], ["Ga", 0.5, 0.8333, 0.1464], ["Ga", 0.5, 0.3333, 0.1464], ["Ga", 0.6667, 0.6667, 0.1464], ["Ga", 0.8333, 1.0, 0.1464], ["Ga", 0.6667, 0.1667, 0.1464], ["Ga", 0.8333, 0.5, 0.1464], ["Ga", 0.0, 0.8333, 0.1464], ["Ga", 1.0, 0.3333, 0.1464], ["N", 0.0, 0.5, 0.1585], ["N", 0.1667, 0.8333, 0.1585], ["N", 0.0, 0.0, 0.1585], ["N", 0.1667, 0.3333, 0.1585], ["N", 0.3333, 0.6667, 0.1585], ["N", 0.3333, 0.1667, 0.1585], ["N", 0.5, 0.5, 0.1585], ["N", 0.6667, 0.8333, 0.1585], ["N", 0.5, 0.0, 0.1585], ["N", 0.6667, 0.3333, 0.1585], ["N", 0.8333, 0.6667, 0.1585], ["N", 0.8333, 0.1667, 0.1585], ["Ga", 0.0, 0.5, 0.1952], ["Ga", 0.1667, 0.8333, 0.1952], ["Ga", 0.0, 0.0, 0.1952], ["Ga", 0.1667, 0.3333, 0.1952], ["Ga", 0.3333, 0.6667, 0.1952], ["Ga", 0.3333, 0.1667, 0.1952], ["Ga", 0.5, 0.5, 0.1952], ["Ga", 0.6667, 0.8333, 0.1952], ["Ga", 0.5, 0.0, 0.1952], ["Ga", 0.6667, 0.3333, 0.1952], ["Ga", 0.8333, 0.6667, 0.1952], ["Ga", 0.8333, 0.1667, 0.1952], ["N", 0.1667, 0.6667, 0.2073], ["N", 0.3333, 1.0, 0.2073], ["N", 0.1667, 0.1667, 0.2073], ["N", 0.3333, 0.5, 0.2073], ["N", 0.5, 0.8333, 0.2073], ["N", 0.5, 0.3333, 0.2073], ["N", 0.6667, 0.6667, 0.2073], ["N", 0.8333, 1.0, 0.2073], ["N", 0.6667, 0.1667, 0.2073], ["N", 0.8333, 0.5, 0.2073], ["N", 0.0, 0.8333, 0.2073], ["N", 1.0, 0.3333, 0.2073], ["H", 0.3333, 1.0, 0.2264], ["H", 0.1667, 0.1667, 0.2264], ["H", 0.3333, 0.5, 0.2264], ["H", 0.5, 0.8333, 0.2264], ["H", 0.6667, 0.6667, 0.2264], ["H", 0.6667, 0.1667, 0.2264], ["H", 0.8333, 0.5, 0.2264], ["H", 0.0, 0.8333, 0.2264], ["H", 1.0, 0.3333, 0.2264], ["Sr", 0.5779, 0.1355, 0.8484], ["Sr", 0.2018, 0.4315, 0.8844], ["O", 0.3359, 0.6066, 0.5643], ["O", 0.1011, 0.0527, 0.7451], ["Nb", 0.1368, 0.4754, 0.8238], ["Sr", 0.109, 0.4968, 0.7063], ["O", 0.202, 0.7365, 0.7239], ["O", 0.0127, 0.8047, 0.8589], ["O", 0.3822, 0.1257, 0.9291], ["O", 0.9324, 0.6791, 0.6831], ["O", 0.1433, 0.3158, 0.8342], ["Sr", 0.7789, 0.5371, 0.7169], ["O", 0.3246, 0.5162, 0.677], ["Nb", 0.8744, 0.7695, 0.8342], ["Nb", 0.8147, 0.1735, 0.8946], ["O", 0.4794, 0.8676, 0.7081], ["O", 0.1543, 0.3044, 0.6134], ["O", 0.8239, 0.1971, 0.8601], ["Sr", 0.9039, 0.8924, 0.8922], ["O", 0.8887, 0.0271, 0.6303], ["Sr", 0.586, 0.1443, 0.6949], ["O", 0.8317, 0.3382, 0.9097], ["O", 0.9926, 0.4969, 0.6172], ["O", 0.508, 0.5307, 0.9647], ["O", 0.3388, 0.9093, 0.6078], ["Sr", 0.0039, 0.6894, 0.596], ["O", 0.5807, 0.0972, 0.8951], ["Sr", 0.6196, 0.1934, 0.941], ["Nb", 0.7134, 0.0135, 0.6281], ["Nb", 0.0407, 0.1797, 0.7444], ["Nb", 0.3717, 0.9015, 0.7335], ["O", 0.9679, 0.36, 0.6715], ["Sr", 0.0916, 0.8947, 0.709], ["O", 0.1617, 0.9909, 0.9763], ["O", 0.2462, 0.116, 0.5583], ["O", 0.3568, 0.6701, 0.9658], ["O", 0.5284, 0.6913, 0.9227], ["Sr", 0.2983, 0.3456, 0.5782], ["Sr", 0.1589, 0.4662, 0.6429], ["Sr", 0.1207, 0.9448, 0.7855], ["O", 0.9988, 0.2194, 0.9042], ["O", 0.3514, 0.4016, 0.9167], ["O", 0.876, 0.1138, 0.7255], ["Sr", 0.9179, 0.122, 0.6797], ["Sr", 0.5028, 0.7577, 0.6711], ["Nb", 0.7759, 0.6609, 0.7731], ["O", 0.984, 0.9649, 0.8215], ["O", 0.3011, 0.8764, 0.8917], ["O", 0.9743, 0.1883, 0.7759], ["O", 0.6948, 0.1845, 0.8066], ["Sr", 0.4668, 0.8388, 0.5816], ["O", 0.6664, 0.0601, 0.6584], ["O", 0.8645, 0.7223, 0.5632], ["O", 0.8006, 0.6561, 0.9076], ["Sr", 0.3436, 0.3267, 0.6972], ["Sr", 0.8602, 0.7986, 0.6551], ["O", 0.8328, 0.3455, 0.551], ["O", 0.3013, 0.0149, 0.8201], ["Sr", 0.193, 0.176, 0.9362], ["O", 0.8148, 0.8454, 0.9742], ["O", 0.762, 0.5651, 0.8481], ["O", 0.7931, 0.6288, 0.6219], ["O", 0.1752, 0.0514, 0.8939], ["Sr", 0.663, 0.9095, 0.9488], ["Sr", 0.8835, 0.1237, 0.8194], ["O", 0.1968, 0.3578, 0.9628], ["Sr", 0.5273, 0.7045, 0.8287], ["Sr", 0.2024, 0.1187, 0.8458], ["Sr", 0.4693, 0.9747, 0.7959], ["Sr", 0.7965, 0.4392, 0.8153], ["O", 0.4906, 0.8943, 0.8406], ["O", 0.5402, 0.4573, 0.5629], ["O", 0.1078, 0.9514, 0.603], ["O", 0.9454, 0.6995, 0.8053], ["O", 0.1295, 0.0983, 0.6785], ["O", 0.7219, 0.7261, 0.802], ["Sr", 0.7615, 0.6107, 0.9507], ["Sr", 0.9527, 0.9892, 0.5763], ["O", 0.7346, 0.4765, 0.7739], ["Sr", 0.6616, 0.6601, 0.5897], ["O", 0.4854, 0.9723, 0.9638], ["O", 0.6957, 0.8698, 0.5646], ["O", 0.2808, 0.8714, 0.7667], ["O", 0.4273, 0.2073, 0.8704], ["Sr", 0.9115, 0.5661, 0.882], ["O", 0.9986, 0.4291, 0.8002], ["O", 0.8181, 0.1593, 0.9625], ["O", 0.5967, 0.3569, 0.6911], ["O", 0.7219, 0.1347, 0.603], ["O", 0.1791, 0.3413, 0.7291], ["O", 0.6859, 0.384, 0.9662], ["O", 0.0211, 0.5971, 0.9654], ["O", 0.7442, 0.9831, 0.9056], ["Sr", 0.0036, 0.3859, 0.9446], ["O", 0.4812, 0.0558, 0.562], ["O", 0.9448, 0.7541, 0.7544], ["O", 0.5597, 0.0055, 0.7512], ["O", 0.1938, 0.8375, 0.5629], ["O", 0.2888, 0.6303, 0.8103], ["O", 0.0855, 0.5396, 0.8523], ["Nb", 0.3577, 0.0693, 0.8962], ["Sr", 0.5064, 0.832, 0.8861], ["Sr", 0.2355, 0.8053, 0.8449], ["Sr", 0.8431, 0.4751, 0.6536], ["Nb", 0.2839, 0.0046, 0.5868], ["Sr", 0.7809, 0.2447, 0.7623], ["O", 0.9185, 0.4419, 0.7356], ["Sr", 0.9664, 0.3185, 0.5907], ["Sr", 0.6775, 0.8729, 0.7284], ["O", 0.228, 0.567, 0.9224], ["O", 0.42, 0.5919, 0.866], ["Sr", 0.6137, 0.273, 0.5847], ["O", 0.3546, 0.0383, 0.7164], ["O", 0.3844, 0.1883, 0.6025], ["O", 0.0452, 0.229, 0.555], ["Nb", 0.3772, 0.5466, 0.94], ["Sr", 0.2516, 0.7833, 0.9445], ["O", 0.5872, 0.8244, 0.6219], ["Sr", 0.0698, 0.624, 0.7648], ["Sr", 0.568, 0.5255, 0.8861], ["O", 0.6658, 0.6628, 0.7471], ["O", 0.7549, 0.8137, 0.8536], ["Sr", 0.1864, 0.136, 0.6347], ["O", 0.7371, 0.8555, 0.685]]}, "structure_after_r2scan": {"lattice_angstrom": [[9.567, 5.524, 0.0], [-9.567, 5.524, 0.0], [0.0, 0.0, 53.212]], "sites_fractional": [["Ga", 0.9784, 0.4907, 0.5266], ["Ga", 0.1711, 0.8311, 0.5288], ["Ga", 0.0071, 0.004, 0.5193], ["Ga", 0.147, 0.3196, 0.5247], ["Ga", 0.3213, 0.6433, 0.5307], ["Ga", 0.326, 0.157, 0.5271], ["Ga", 0.5073, 0.4906, 0.5298], ["Ga", 0.6633, 0.8346, 0.5303], ["Ga", 0.4967, 0.0101, 0.5289], ["Ga", 0.6873, 0.338, 0.5262], ["Ga", 0.8338, 0.6786, 0.5297], ["Ga", 0.8518, 0.173, 0.5275], ["N", 0.1588, 0.6559, 0.5174], ["N", 0.33, 0.9959, 0.5142], ["N", 0.1699, 0.1703, 0.512], ["N", 0.331, 0.4834, 0.5167], ["N", 0.4906, 0.8304, 0.5188], ["N", 0.5048, 0.3224, 0.5166], ["N", 0.662, 0.6676, 0.5167], ["N", 0.8331, 0.9975, 0.5152], ["N", 0.675, 0.1632, 0.5162], ["N", 0.8305, 0.515, 0.5136], ["N", 0.0056, 0.8348, 0.5152], ["N", 0.9968, 0.3408, 0.5125], ["Ga", 0.166, 0.6648, 0.4798], ["Ga", 0.3329, 0.9993, 0.4784], ["Ga", 0.1693, 0.1689, 0.4764], ["Ga", 0.3342, 0.4984, 0.4795], ["Ga", 0.498, 0.8328, 0.4806], ["Ga", 0.5006, 0.3322, 0.4794], ["Ga", 0.666, 0.6667, 0.4797], ["Ga", 0.8304, 0.999, 0.4781], ["Ga", 0.667, 0.1654, 0.479], ["Ga", 0.8332, 0.5025, 0.4778], ["Ga", 0.0007, 0.8304, 0.4782], ["Ga", 0.9996, 0.3346, 0.4769], ["N", 0.0, 0.5, 0.4664], ["N", 0.1667, 0.8333, 0.4664], ["N", 0.0, 0.0, 0.4664], ["N", 0.1667, 0.3333, 0.4664], ["N", 0.3333, 0.6667, 0.4664], ["N", 0.3333, 0.1667, 0.4664], ["N", 0.5, 0.5, 0.4664], ["N", 0.6667, 0.8333, 0.4664], ["N", 0.5, 0.0, 0.4664], ["N", 0.6667, 0.3333, 0.4664], ["N", 0.8333, 0.6667, 0.4664], ["N", 0.8333, 0.1667, 0.4664], ["Ga", 0.0, 0.5, 0.4297], ["Ga", 0.1667, 0.8333, 0.4297], ["Ga", 0.0, 0.0, 0.4297], ["Ga", 0.1667, 0.3333, 0.4297], ["Ga", 0.3333, 0.6667, 0.4297], ["Ga", 0.3333, 0.1667, 0.4297], ["Ga", 0.5, 0.5, 0.4297], ["Ga", 0.6667, 0.8333, 0.4297], ["Ga", 0.5, 0.0, 0.4297], ["Ga", 0.6667, 0.3333, 0.4297], ["Ga", 0.8333, 0.6667, 0.4297], ["Ga", 0.8333, 0.1667, 0.4297], ["N", 0.1667, 0.6667, 0.4176], ["N", 0.3333, 1.0, 0.4176], ["N", 0.1667, 0.1667, 0.4176], ["N", 0.3333, 0.5, 0.4176], ["N", 0.5, 0.8333, 0.4176], ["N", 0.5, 0.3333, 0.4176], ["N", 0.6667, 0.6667, 0.4176], ["N", 0.8333, 1.0, 0.4176], ["N", 0.6667, 0.1667, 0.4176], ["N", 0.8333, 0.5, 0.4176], ["N", 0.0, 0.8333, 0.4176], ["N", 1.0, 0.3333, 0.4176], ["Ga", 0.1667, 0.6667, 0.3809], ["Ga", 0.3333, 1.0, 0.3809], ["Ga", 0.1667, 0.1667, 0.3809], ["Ga", 0.3333, 0.5, 0.3809], ["Ga", 0.5, 0.8333, 0.3809], ["Ga", 0.5, 0.3333, 0.3809], ["Ga", 0.6667, 0.6667, 0.3809], ["Ga", 0.8333, 1.0, 0.3809], ["Ga", 0.6667, 0.1667, 0.3809], ["Ga", 0.8333, 0.5, 0.3809], ["Ga", 0.0, 0.8333, 0.3809], ["Ga", 1.0, 0.3333, 0.3809], ["N", 0.0, 0.5, 0.3688], ["N", 0.1667, 0.8333, 0.3688], ["N", 0.0, 0.0, 0.3688], ["N", 0.1667, 0.3333, 0.3688], ["N", 0.3333, 0.6667, 0.3688], ["N", 0.3333, 0.1667, 0.3688], ["N", 0.5, 0.5, 0.3688], ["N", 0.6667, 0.8333, 0.3688], ["N", 0.5, 0.0, 0.3688], ["N", 0.6667, 0.3333, 0.3688], ["N", 0.8333, 0.6667, 0.3688], ["N", 0.8333, 0.1667, 0.3688], ["Ga", 0.0, 0.5, 0.332], ["Ga", 0.1667, 0.8333, 0.332], ["Ga", 0.0, 0.0, 0.332], ["Ga", 0.1667, 0.3333, 0.332], ["Ga", 0.3333, 0.6667, 0.332], ["Ga", 0.3333, 0.1667, 0.332], ["Ga", 0.5, 0.5, 0.332], ["Ga", 0.6667, 0.8333, 0.332], ["Ga", 0.5, 0.0, 0.332], ["Ga", 0.6667, 0.3333, 0.332], ["Ga", 0.8333, 0.6667, 0.332], ["Ga", 0.8333, 0.1667, 0.332], ["N", 0.1667, 0.6667, 0.32], ["N", 0.3333, 1.0, 0.32], ["N", 0.1667, 0.1667, 0.32], ["N", 0.3333, 0.5, 0.32], ["N", 0.5, 0.8333, 0.32], ["N", 0.5, 0.3333, 0.32], ["N", 0.6667, 0.6667, 0.32], ["N", 0.8333, 1.0, 0.32], ["N", 0.6667, 0.1667, 0.32], ["N", 0.8333, 0.5, 0.32], ["N", 0.0, 0.8333, 0.32], ["N", 1.0, 0.3333, 0.32], ["H", 0.3333, 1.0, 0.3008], ["H", 0.1667, 0.1667, 0.3008], ["H", 0.3333, 0.5, 0.3008], ["H", 0.5, 0.8333, 0.3008], ["H", 0.6667, 0.6667, 0.3008], ["H", 0.6667, 0.1667, 0.3008], ["H", 0.8333, 0.5, 0.3008], ["H", 0.0, 0.8333, 0.3008], ["H", 1.0, 0.3333, 0.3008], ["Ga", 0.0047, 0.5231, 0.9974], ["Ga", 0.1677, 0.8468, 0.0025], ["Ga", 0.0153, 0.0026, 1.0], ["Ga", 0.1689, 0.3418, 0.998], ["Ga", 0.3449, 0.6711, 0.9996], ["Ga", 0.3166, 0.1529, 0.0009], ["Ga", 0.4907, 0.4922, 0.0], ["Ga", 0.6855, 0.8261, 0.0034], ["Ga", 0.5041, 0.9972, 0.9978], ["Ga", 0.6683, 0.3381, 0.9984], ["Ga", 0.8272, 0.6793, 0.0022], ["Ga", 0.8312, 0.1665, 0.9969], ["N", 0.1785, 0.6806, 0.0112], ["N", 0.341, 0.0015, 0.0127], ["N", 0.166, 0.1775, 0.013], ["N", 0.3311, 0.5013, 0.0126], ["N", 0.5157, 0.8363, 0.0113], ["N", 0.4916, 0.3241, 0.0106], ["N", 0.6543, 0.6511, 0.0153], ["N", 0.8452, 0.0057, 0.0112], ["N", 0.6672, 0.1684, 0.0108], ["N", 0.8342, 0.5108, 0.0113], ["N", 0.9985, 0.8332, 0.0139], ["N", 0.9987, 0.3435, 0.0088], ["Ga", 0.1682, 0.6677, 0.0483], ["Ga", 0.3357, 0.0009, 0.0492], ["Ga", 0.1667, 0.1692, 0.0491], ["Ga", 0.3328, 0.4996, 0.0486], ["Ga", 0.5016, 0.8339, 0.0483], ["Ga", 0.4993, 0.3322, 0.0479], ["Ga", 0.6645, 0.664, 0.0506], ["Ga", 0.8361, 0.0028, 0.0484], ["Ga", 0.6667, 0.1668, 0.0476], ["Ga", 0.8336, 0.501, 0.0481], ["Ga", 0.9995, 0.8332, 0.0501], ["Ga", 0.9998, 0.3348, 0.0468], ["N", 0.0, 0.5, 0.0608], ["N", 0.1667, 0.8333, 0.0608], ["N", 0.0, 0.0, 0.0608], ["N", 0.1667, 0.3333, 0.0608], ["N", 0.3333, 0.6667, 0.0608], ["N", 0.3333, 0.1667, 0.0608], ["N", 0.5, 0.5, 0.0608], ["N", 0.6667, 0.8333, 0.0608], ["N", 0.5, 0.0, 0.0608], ["N", 0.6667, 0.3333, 0.0608], ["N", 0.8333, 0.6667, 0.0608], ["N", 0.8333, 0.1667, 0.0608], ["Ga", 0.0, 0.5, 0.0976], ["Ga", 0.1667, 0.8333, 0.0976], ["Ga", 0.0, 0.0, 0.0976], ["Ga", 0.1667, 0.3333, 0.0976], ["Ga", 0.3333, 0.6667, 0.0976], ["Ga", 0.3333, 0.1667, 0.0976], ["Ga", 0.5, 0.5, 0.0976], ["Ga", 0.6667, 0.8333, 0.0976], ["Ga", 0.5, 0.0, 0.0976], ["Ga", 0.6667, 0.3333, 0.0976], ["Ga", 0.8333, 0.6667, 0.0976], ["Ga", 0.8333, 0.1667, 0.0976], ["N", 0.1667, 0.6667, 0.1096], ["N", 0.3333, 1.0, 0.1096], ["N", 0.1667, 0.1667, 0.1096], ["N", 0.3333, 0.5, 0.1096], ["N", 0.5, 0.8333, 0.1096], ["N", 0.5, 0.3333, 0.1096], ["N", 0.6667, 0.6667, 0.1096], ["N", 0.8333, 1.0, 0.1096], ["N", 0.6667, 0.1667, 0.1096], ["N", 0.8333, 0.5, 0.1096], ["N", 0.0, 0.8333, 0.1096], ["N", 1.0, 0.3333, 0.1096], ["Ga", 0.1667, 0.6667, 0.1464], ["Ga", 0.3333, 1.0, 0.1464], ["Ga", 0.1667, 0.1667, 0.1464], ["Ga", 0.3333, 0.5, 0.1464], ["Ga", 0.5, 0.8333, 0.1464], ["Ga", 0.5, 0.3333, 0.1464], ["Ga", 0.6667, 0.6667, 0.1464], ["Ga", 0.8333, 1.0, 0.1464], ["Ga", 0.6667, 0.1667, 0.1464], ["Ga", 0.8333, 0.5, 0.1464], ["Ga", 0.0, 0.8333, 0.1464], ["Ga", 1.0, 0.3333, 0.1464], ["N", 0.0, 0.5, 0.1585], ["N", 0.1667, 0.8333, 0.1585], ["N", 0.0, 0.0, 0.1585], ["N", 0.1667, 0.3333, 0.1585], ["N", 0.3333, 0.6667, 0.1585], ["N", 0.3333, 0.1667, 0.1585], ["N", 0.5, 0.5, 0.1585], ["N", 0.6667, 0.8333, 0.1585], ["N", 0.5, 0.0, 0.1585], ["N", 0.6667, 0.3333, 0.1585], ["N", 0.8333, 0.6667, 0.1585], ["N", 0.8333, 0.1667, 0.1585], ["Ga", 0.0, 0.5, 0.1952], ["Ga", 0.1667, 0.8333, 0.1952], ["Ga", 0.0, 0.0, 0.1952], ["Ga", 0.1667, 0.3333, 0.1952], ["Ga", 0.3333, 0.6667, 0.1952], ["Ga", 0.3333, 0.1667, 0.1952], ["Ga", 0.5, 0.5, 0.1952], ["Ga", 0.6667, 0.8333, 0.1952], ["Ga", 0.5, 0.0, 0.1952], ["Ga", 0.6667, 0.3333, 0.1952], ["Ga", 0.8333, 0.6667, 0.1952], ["Ga", 0.8333, 0.1667, 0.1952], ["N", 0.1667, 0.6667, 0.2073], ["N", 0.3333, 1.0, 0.2073], ["N", 0.1667, 0.1667, 0.2073], ["N", 0.3333, 0.5, 0.2073], ["N", 0.5, 0.8333, 0.2073], ["N", 0.5, 0.3333, 0.2073], ["N", 0.6667, 0.6667, 0.2073], ["N", 0.8333, 1.0, 0.2073], ["N", 0.6667, 0.1667, 0.2073], ["N", 0.8333, 0.5, 0.2073], ["N", 0.0, 0.8333, 0.2073], ["N", 1.0, 0.3333, 0.2073], ["H", 0.3333, 1.0, 0.2264], ["H", 0.1667, 0.1667, 0.2264], ["H", 0.3333, 0.5, 0.2264], ["H", 0.5, 0.8333, 0.2264], ["H", 0.6667, 0.6667, 0.2264], ["H", 0.6667, 0.1667, 0.2264], ["H", 0.8333, 0.5, 0.2264], ["H", 0.0, 0.8333, 0.2264], ["H", 1.0, 0.3333, 0.2264], ["Sr", 0.5801, 0.1063, 0.8499], ["Sr", 0.192, 0.4072, 0.8848], ["O", 0.3112, 0.5927, 0.5637], ["O", 0.0784, 0.0177, 0.7451], ["Nb", 0.1262, 0.4496, 0.8242], ["Sr", 0.0961, 0.4626, 0.7055], ["O", 0.2132, 0.6901, 0.7255], ["O", 0.9931, 0.7628, 0.8566], ["O", 0.3668, 0.1034, 0.9275], ["O", 0.923, 0.6417, 0.6839], ["O", 0.1375, 0.2907, 0.8328], ["Sr", 0.7695, 0.4945, 0.717], ["O", 0.324, 0.5027, 0.6756], ["Nb", 0.8527, 0.728, 0.8325], ["Nb", 0.8122, 0.1434, 0.8953], ["O", 0.4771, 0.8663, 0.7042], ["O", 0.1362, 0.2873, 0.6115], ["O", 0.8295, 0.1641, 0.8606], ["Sr", 0.8877, 0.8506, 0.8903], ["O", 0.8676, 0.0002, 0.6248], ["Sr", 0.515, 0.0931, 0.6851], ["O", 0.8299, 0.3144, 0.9087], ["O", 0.9956, 0.4948, 0.6171], ["O", 0.4876, 0.4968, 0.9656], ["O", 0.3469, 0.9209, 0.6082], ["Sr", 0.995, 0.6792, 0.5948], ["O", 0.6003, 0.0696, 0.8957], ["Sr", 0.6088, 0.1741, 0.9393], ["Nb", 0.6975, 0.9966, 0.6245], ["Nb", 0.0277, 0.1511, 0.7432], ["Nb", 0.3612, 0.8713, 0.733], ["O", 0.9635, 0.3351, 0.669], ["Sr", 0.0681, 0.8609, 0.7099], ["O", 0.1626, 0.0123, 0.9765], ["O", 0.2375, 0.1131, 0.5579], ["O", 0.3674, 0.665, 0.9656], ["O", 0.5293, 0.6663, 0.9236], ["Sr", 0.2915, 0.3397, 0.5781], ["Sr", 0.155, 0.4543, 0.6417], ["Sr", 0.0967, 0.9065, 0.7847], ["O", 0.9986, 0.2001, 0.9077], ["O", 0.3446, 0.3807, 0.9168], ["O", 0.8613, 0.0824, 0.7248], ["Sr", 0.889, 0.0885, 0.6787], ["Sr", 0.4971, 0.7448, 0.6684], ["Nb", 0.7563, 0.624, 0.7709], ["O", 0.9562, 0.9259, 0.8214], ["O", 0.2955, 0.8543, 0.8921], ["O", 0.9656, 0.1678, 0.7744], ["O", 0.6788, 0.1478, 0.8055], ["Sr", 0.4465, 0.8272, 0.5797], ["O", 0.6561, 0.0345, 0.6559], ["O", 0.8594, 0.7252, 0.5629], ["O", 0.7839, 0.6166, 0.9041], ["Sr", 0.3738, 0.3553, 0.7001], ["Sr", 0.8665, 0.7823, 0.6567], ["O", 0.832, 0.3758, 0.5537], ["O", 0.2728, 0.974, 0.8189], ["Sr", 0.1743, 0.1584, 0.9361], ["O", 0.7853, 0.7849, 0.9748], ["O", 0.7429, 0.5195, 0.8461], ["O", 0.7874, 0.6133, 0.6211], ["O", 0.1494, 0.0186, 0.8922], ["Sr", 0.6554, 0.888, 0.9491], ["Sr", 0.8759, 0.1041, 0.8176], ["O", 0.1888, 0.3469, 0.9633], ["Sr", 0.5095, 0.678, 0.8268], ["Sr", 0.1841, 0.0877, 0.8433], ["Sr", 0.4471, 0.9427, 0.7959], ["Sr", 0.7681, 0.3987, 0.8117], ["O", 0.4794, 0.8679, 0.8408], ["O", 0.5321, 0.4591, 0.5633], ["O", 0.1039, 0.9433, 0.6021], ["O", 0.9197, 0.6608, 0.8029], ["O", 0.0627, 0.0102, 0.6736], ["O", 0.6977, 0.6843, 0.8001], ["Sr", 0.7175, 0.5749, 0.9464], ["Sr", 0.9401, 0.9818, 0.5778], ["O", 0.7055, 0.4369, 0.7706], ["Sr", 0.6567, 0.6591, 0.5904], ["O", 0.4802, 0.9627, 0.9641], ["O", 0.6839, 0.8655, 0.5643], ["O", 0.2618, 0.8495, 0.765], ["O", 0.4122, 0.1666, 0.8691], ["Sr", 0.8946, 0.5234, 0.8799], ["O", 0.98, 0.396, 0.8022], ["O", 0.8108, 0.1398, 0.9628], ["O", 0.5756, 0.3265, 0.6907], ["O", 0.7123, 0.1338, 0.6023], ["O", 0.17, 0.3086, 0.7273], ["O", 0.6869, 0.367, 0.965], ["O", 0.0311, 0.5878, 0.9649], ["O", 0.7513, 0.9523, 0.9064], ["Sr", 0.9925, 0.3691, 0.9444], ["O", 0.4773, 0.0603, 0.5618], ["O", 0.9278, 0.712, 0.7525], ["O", 0.5386, 0.9517, 0.7522], ["O", 0.1975, 0.8346, 0.5629], ["O", 0.2699, 0.608, 0.8093], ["O", 0.0824, 0.5125, 0.8535], ["Nb", 0.3262, 0.0379, 0.8954], ["Sr", 0.5063, 0.8044, 0.8859], ["Sr", 0.2254, 0.776, 0.8455], ["Sr", 0.8389, 0.4559, 0.6525], ["Nb", 0.2822, 0.0045, 0.5866], ["Sr", 0.761, 0.2028, 0.7597], ["O", 0.9137, 0.4077, 0.7361], ["Sr", 0.9549, 0.3153, 0.5897], ["Sr", 0.6594, 0.8416, 0.7265], ["O", 0.2256, 0.5488, 0.9227], ["O", 0.4046, 0.5668, 0.8647], ["Sr", 0.6097, 0.2792, 0.5853], ["O", 0.327, 0.9987, 0.7159], ["O", 0.3755, 0.1883, 0.6023], ["O", 0.0115, 0.2074, 0.5523], ["Nb", 0.3701, 0.5243, 0.9401], ["Sr", 0.2482, 0.7622, 0.9435], ["O", 0.5648, 0.8086, 0.6186], ["Sr", 0.065, 0.5922, 0.7649], ["Sr", 0.5642, 0.5018, 0.8803], ["O", 0.6494, 0.6292, 0.7445], ["O", 0.7256, 0.7555, 0.8536], ["Sr", 0.164, 0.1187, 0.6343], ["O", 0.721, 0.8236, 0.6839]]}, "definitions": "The barrier for holes is the channel's valence edge less the insulator's, and that for electrons is the insulator's conduction edge less the channel's. By our own rule, the glass's valence edge passes over one filled level for every 20 anions, which in oxides usually puts it 0.2 to 0.7 eV under the highest, and with nitrogen can put it further. Its conduction edge passes over up to as many empty levels that are spread over fewer than ten atoms.", "run_times": ["r²SCAN and HSE06 on the channel's crystal (4 atoms): 11 s on 16 vCPUs (Intel Xeon).", "melt, quench and vibrations of the glass with PET-MAD, 6 runs (92 atoms): 644 to 1,434 s each on 4 vCPUs (AMD EPYC, Intel Xeon).", "r²SCAN relaxation of the glass in the DFT code, 6 runs (92 atoms): 172 to 766 s each on 16 vCPUs (AMD EPYC, Intel Xeon).", "levels of the glass in the DFT code, once with HSE06 and twice with dielectric-dependent PBE0, 6 runs (92 atoms): 350 to 508 s each on 16 vCPUs (AMD EPYC, Intel Xeon).", "melt and quench of the insulator on the channel with PET-MAD, 10 runs (292 atoms): 1,254 to 6,199 s each on 16 vCPUs (AMD EPYC).", "r²SCAN relaxation of the stack in the DFT code, 10 runs (382 atoms): 748 to 1,547 s each on 16 vCPUs (Intel Xeon)."]}